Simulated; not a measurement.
{"formula": "Ba2VO4", "space_group": "P2_1/c", "property": "shifts of the vibrations at Γ with pressure", "method": {"name": "harmonic modes at Γ, from force constants by displacements in r²SCAN+U, in cells with 2% less and more volume, with the shape and atoms relaxed, in the same magnetic order", "program": "The DFT code, with our own scripts for the modes and their slopes", "known_error": "We haven't tested a magnet's slopes against measurement, but in 14 insulators without moments, half of 62 measured slopes, all under 10 cm⁻¹ per GPa, were met within 0.4."}, "notes": ["A Grüneisen parameter is −d ln ν/d ln V, and a slope is that times the frequency over the bulk modulus, both at zero pressure and 0 K.", "In our tests, two codes' Grüneisen parameters differed by up to 0.15 for lines above 170 cm⁻¹, and mostly by up to 0.4 for those from 90 to 150, and none under 90 was compared. For a line near 90 cm⁻¹ that pressure softens fast, they were −5.9 and −4.4.", "Polar modes are taken at their transverse frequencies.", "The cell's angles change too, so the axes' changes needn't add up to the volume's.", "The remaining notes are on the crystal's structure and ground state.", "r²SCAN+U can choose the wrong magnetic order, or give one to a crystal that really has none.", "A U can give moments to a compound with one d electron that really has none, as it does the metal SrVO₃, and VO₂, whose ions really pair."], "caution": "The crystal's structure or ground state is in some doubt; see the notes after the results.", "values": {"highest_mode_slope_cm-1_per_GPa": 6.8, "highest_mode_gruneisen_parameter": 0.6, "least_gruneisen_parameter_of_modes_from_50_cm-1": -0.03, "modes": [{"frequency_cm-1": 55, "symmetry": "Au", "allowed_in": "infrared", "gruneisen_parameter": 1.4, "slope_cm-1_per_GPa": 1.1, "kinetic_energy_and_motion": "Ba 80%"}, {"frequency_cm-1": 57, "symmetry": "Bu", "allowed_in": "infrared", "gruneisen_parameter": 1.5, "slope_cm-1_per_GPa": 1.3, "kinetic_energy_and_motion": "Ba 69%, O 17%"}, {"frequency_cm-1": 60, "symmetry": "Ag", "allowed_in": "Raman", "gruneisen_parameter": 1.7, "slope_cm-1_per_GPa": 1.5, "kinetic_energy_and_motion": "Ba 72%, O 22%"}, {"frequency_cm-1": 62, "symmetry": "Bg", "allowed_in": "Raman", "gruneisen_parameter": 1.7, "slope_cm-1_per_GPa": 1.5, "kinetic_energy_and_motion": "Ba 85%"}, {"frequency_cm-1": 72, "symmetry": "Ag", "allowed_in": "Raman", "gruneisen_parameter": 1.5, "slope_cm-1_per_GPa": 1.6, "kinetic_energy_and_motion": "Ba 82%, O 15%"}, {"frequency_cm-1": 74, "symmetry": "Au", "allowed_in": "infrared", "gruneisen_parameter": 1.9, "slope_cm-1_per_GPa": 2.1, "kinetic_energy_and_motion": "Ba 92%"}, {"frequency_cm-1": 75, "symmetry": "Bg", "allowed_in": "Raman", "gruneisen_parameter": 1.7, "slope_cm-1_per_GPa": 1.9, "kinetic_energy_and_motion": "Ba 93%"}, {"frequency_cm-1": 81, "symmetry": "Ag", "allowed_in": "Raman", "gruneisen_parameter": 2.3, "slope_cm-1_per_GPa": 2.7, "kinetic_energy_and_motion": "Ba 87%"}, {"frequency_cm-1": 82, "symmetry": "Bg", "allowed_in": "Raman", "gruneisen_parameter": 0.8, "slope_cm-1_per_GPa": 1.0, "kinetic_energy_and_motion": "Ba 80%"}, {"frequency_cm-1": 84, "symmetry": "Bu", "allowed_in": "infrared", "gruneisen_parameter": 2.9, "slope_cm-1_per_GPa": 3.6, "kinetic_energy_and_motion": "Ba 57%, O 36%"}, {"frequency_cm-1": 85, "symmetry": "Bg", "allowed_in": "Raman", "gruneisen_parameter": 1.4, "slope_cm-1_per_GPa": 1.8, "kinetic_energy_and_motion": "Ba 86%"}, {"frequency_cm-1": 85, "symmetry": "Ag", "allowed_in": "Raman", "gruneisen_parameter": 1.9, "slope_cm-1_per_GPa": 2.4, "kinetic_energy_and_motion": "Ba 93%"}, {"frequency_cm-1": 88, "symmetry": "Au", "allowed_in": "infrared", "gruneisen_parameter": 1.9, "slope_cm-1_per_GPa": 2.4, "kinetic_energy_and_motion": "Ba 97%"}, {"frequency_cm-1": 91, "symmetry": "Ag", "allowed_in": "Raman", "gruneisen_parameter": 1.1, "slope_cm-1_per_GPa": 1.5, "kinetic_energy_and_motion": "Ba 86%"}, {"frequency_cm-1": 99, "symmetry": "Au", "allowed_in": "infrared", "gruneisen_parameter": 1.2, "slope_cm-1_per_GPa": 1.7, "kinetic_energy_and_motion": "Ba 85%"}, {"frequency_cm-1": 101, "symmetry": "Bu", "allowed_in": "infrared", "gruneisen_parameter": 1.3, "slope_cm-1_per_GPa": 2.0, "kinetic_energy_and_motion": "Ba 94%"}, {"frequency_cm-1": 101, "symmetry": "Ag", "allowed_in": "Raman", "gruneisen_parameter": 1.6, "slope_cm-1_per_GPa": 2.5, "kinetic_energy_and_motion": "Ba 88%"}, {"frequency_cm-1": 105, "symmetry": "Au", "allowed_in": "infrared", "gruneisen_parameter": 2.3, "slope_cm-1_per_GPa": 3.6, "kinetic_energy_and_motion": "Ba 94%"}, {"frequency_cm-1": 106, "symmetry": "Ag", "allowed_in": "Raman", "gruneisen_parameter": 2.7, "slope_cm-1_per_GPa": 4.2, "kinetic_energy_and_motion": "O 59%, Ba 34%"}, {"frequency_cm-1": 108, "symmetry": "Bg", "allowed_in": "Raman", "gruneisen_parameter": 1.2, "slope_cm-1_per_GPa": 1.9, "kinetic_energy_and_motion": "Ba 89%"}, {"frequency_cm-1": 113, "symmetry": "Bu", "allowed_in": "infrared", "gruneisen_parameter": 0.5, "slope_cm-1_per_GPa": 0.8, "kinetic_energy_and_motion": "O 68%, Ba 29%"}, {"frequency_cm-1": 128, "symmetry": "Bg", "allowed_in": "Raman", "gruneisen_parameter": 2.1, "slope_cm-1_per_GPa": 3.9, "kinetic_energy_and_motion": "Ba 57%, O 36%"}, {"frequency_cm-1": 128, "symmetry": "Au", "allowed_in": "infrared", "gruneisen_parameter": 1.6, "slope_cm-1_per_GPa": 3.0, "kinetic_energy_and_motion": "O 59%, Ba 28%"}, {"frequency_cm-1": 130, "symmetry": "Bu", "allowed_in": "infrared", "gruneisen_parameter": 2.4, "slope_cm-1_per_GPa": 4.5, "kinetic_energy_and_motion": "Ba 67%, O 28%"}, {"frequency_cm-1": 136, "symmetry": "Bu", "allowed_in": "infrared", "gruneisen_parameter": 2.3, "slope_cm-1_per_GPa": 4.6, "kinetic_energy_and_motion": "Ba 51%, O 44%"}, {"frequency_cm-1": 139, "symmetry": "Bg", "allowed_in": "Raman", "gruneisen_parameter": 1.7, "slope_cm-1_per_GPa": 3.6, "kinetic_energy_and_motion": "O 84%; turns VO₄ groups"}, {"frequency_cm-1": 143, "symmetry": "Au", "allowed_in": "infrared", "gruneisen_parameter": 1.4, "slope_cm-1_per_GPa": 3.0, "kinetic_energy_and_motion": "O 80%; turns VO₄ groups"}, {"frequency_cm-1": 145, "symmetry": "Ag", "allowed_in": "Raman", "gruneisen_parameter": 0.1, "slope_cm-1_per_GPa": 0.3, "kinetic_energy_and_motion": "O 85%; turns VO₄ groups"}, {"frequency_cm-1": 146, "symmetry": "Bu", "allowed_in": "infrared", "gruneisen_parameter": 1.5, "slope_cm-1_per_GPa": 3.3, "kinetic_energy_and_motion": "O 66%, Ba 25%"}, {"frequency_cm-1": 153, "symmetry": "Ag", "allowed_in": "Raman", "gruneisen_parameter": 1.6, "slope_cm-1_per_GPa": 3.7, "kinetic_energy_and_motion": "O 57%, V 26%, Ba 16%; shifts VO₄ groups"}, {"frequency_cm-1": 155, "symmetry": "Bg", "allowed_in": "Raman", "gruneisen_parameter": 1.6, "slope_cm-1_per_GPa": 3.8, "kinetic_energy_and_motion": "O 62%, Ba 31%"}, {"frequency_cm-1": 160, "symmetry": "Ag", "allowed_in": "Raman", "gruneisen_parameter": 1.5, "slope_cm-1_per_GPa": 3.7, "kinetic_energy_and_motion": "O 65%, V 31%; shifts VO₄ groups"}, {"frequency_cm-1": 160, "symmetry": "Bg", "allowed_in": "Raman", "gruneisen_parameter": 1.3, "slope_cm-1_per_GPa": 3.1, "kinetic_energy_and_motion": "O 49%, Ba 33%, V 18%"}, {"frequency_cm-1": 161, "symmetry": "Bu", "allowed_in": "infrared", "gruneisen_parameter": 1.4, "slope_cm-1_per_GPa": 3.2, "kinetic_energy_and_motion": "O 59%, Ba 28%"}, {"frequency_cm-1": 162, "symmetry": "Au", "allowed_in": "infrared", "gruneisen_parameter": 2.2, "slope_cm-1_per_GPa": 5.4, "kinetic_energy_and_motion": "O 57%, V 22%, Ba 21%"}, {"frequency_cm-1": 163, "symmetry": "Bu", "allowed_in": "infrared", "gruneisen_parameter": 2.4, "slope_cm-1_per_GPa": 5.9, "kinetic_energy_and_motion": "O 60%, Ba 26%"}, {"frequency_cm-1": 168, "symmetry": "Au", "allowed_in": "infrared", "gruneisen_parameter": 1.4, "slope_cm-1_per_GPa": 3.6, "kinetic_energy_and_motion": "O 78%, V 16%; turns VO₄ groups"}, {"frequency_cm-1": 170, "symmetry": "Bg", "allowed_in": "Raman", "gruneisen_parameter": 1.28, "slope_cm-1_per_GPa": 3.2, "kinetic_energy_and_motion": "O 56%, V 28%, Ba 16%; shifts VO₄ groups"}, {"frequency_cm-1": 172, "symmetry": "Ag", "allowed_in": "Raman", "gruneisen_parameter": 2.38, "slope_cm-1_per_GPa": 6.1, "kinetic_energy_and_motion": "O 53%, V 34%; shifts VO₄ groups"}, {"frequency_cm-1": 175, "symmetry": "Au", "allowed_in": "infrared", "gruneisen_parameter": 1.32, "slope_cm-1_per_GPa": 3.4, "kinetic_energy_and_motion": "O 76%, V 18%; turns VO₄ groups"}, {"frequency_cm-1": 183, "symmetry": "Ag", "allowed_in": "Raman", "gruneisen_parameter": 0.3, "slope_cm-1_per_GPa": 0.8, "kinetic_energy_and_motion": "O 85%; turns VO₄ groups"}, {"frequency_cm-1": 187, "symmetry": "Bg", "allowed_in": "Raman", "gruneisen_parameter": 1.16, "slope_cm-1_per_GPa": 3.2, "kinetic_energy_and_motion": "O 66%, V 28%"}, {"frequency_cm-1": 188, "symmetry": "Bu", "allowed_in": "infrared", "gruneisen_parameter": 0.88, "slope_cm-1_per_GPa": 2.5, "kinetic_energy_and_motion": "O 84%; turns VO₄ groups"}, {"frequency_cm-1": 196, "symmetry": "Au", "allowed_in": "infrared", "gruneisen_parameter": 0.62, "slope_cm-1_per_GPa": 1.8, "kinetic_energy_and_motion": "O 64%, V 34%"}, {"frequency_cm-1": 204, "symmetry": "Bg", "allowed_in": "Raman", "gruneisen_parameter": 0.74, "slope_cm-1_per_GPa": 2.2, "kinetic_energy_and_motion": "O 73%, V 24%; turns VO₄ groups"}, {"frequency_cm-1": 241, "symmetry": "Ag", "allowed_in": "Raman", "gruneisen_parameter": 0.88, "slope_cm-1_per_GPa": 3.1, "kinetic_energy_and_motion": "O 94%; bends VO₄ groups"}, {"frequency_cm-1": 250, "symmetry": "Au", "allowed_in": "infrared", "gruneisen_parameter": 0.84, "slope_cm-1_per_GPa": 3.1, "kinetic_energy_and_motion": "O 94%; bends VO₄ groups"}, {"frequency_cm-1": 258, "symmetry": "Bg", "allowed_in": "Raman", "gruneisen_parameter": 0.72, "slope_cm-1_per_GPa": 2.8, "kinetic_energy_and_motion": "O 90%; bends VO₄ groups"}, {"frequency_cm-1": 263, "symmetry": "Bu", "allowed_in": "infrared", "gruneisen_parameter": 0.74, "slope_cm-1_per_GPa": 2.9, "kinetic_energy_and_motion": "O 86%; bends VO₄ groups"}, {"frequency_cm-1": 281, "symmetry": "Au", "allowed_in": "infrared", "gruneisen_parameter": 0.49, "slope_cm-1_per_GPa": 2.0, "kinetic_energy_and_motion": "O 91%; bends VO₄ groups"}, {"frequency_cm-1": 284, "symmetry": "Bu", "allowed_in": "infrared", "gruneisen_parameter": 0.02, "slope_cm-1_per_GPa": 0.1, "kinetic_energy_and_motion": "O 60%, V 39%; bends VO₄ groups"}, {"frequency_cm-1": 300, "symmetry": "Bg", "allowed_in": "Raman", "gruneisen_parameter": 0.33, "slope_cm-1_per_GPa": 1.5, "kinetic_energy_and_motion": "O 90%; bends VO₄ groups"}, {"frequency_cm-1": 301, "symmetry": "Ag", "allowed_in": "Raman", "gruneisen_parameter": 0.21, "slope_cm-1_per_GPa": 0.9, "kinetic_energy_and_motion": "O 80%, V 19%; bends VO₄ groups"}, {"frequency_cm-1": 302, "symmetry": "Bu", "allowed_in": "infrared", "gruneisen_parameter": 0.43, "slope_cm-1_per_GPa": 1.9, "kinetic_energy_and_motion": "O 78%, V 21%; bends VO₄ groups"}, {"frequency_cm-1": 311, "symmetry": "Ag", "allowed_in": "Raman", "gruneisen_parameter": 0.3, "slope_cm-1_per_GPa": 1.4, "kinetic_energy_and_motion": "O 90%; bends VO₄ groups"}, {"frequency_cm-1": 319, "symmetry": "Bg", "allowed_in": "Raman", "gruneisen_parameter": 0.44, "slope_cm-1_per_GPa": 2.1, "kinetic_energy_and_motion": "O 92%; bends VO₄ groups"}, {"frequency_cm-1": 319, "symmetry": "Au", "allowed_in": "infrared", "gruneisen_parameter": 0.1, "slope_cm-1_per_GPa": 0.5, "kinetic_energy_and_motion": "O 73%, V 27%; bends VO₄ groups"}, {"frequency_cm-1": 322, "symmetry": "Au", "allowed_in": "infrared", "gruneisen_parameter": 0.4, "slope_cm-1_per_GPa": 1.9, "kinetic_energy_and_motion": "O 85%; bends VO₄ groups"}, {"frequency_cm-1": 329, "symmetry": "Bu", "allowed_in": "infrared", "gruneisen_parameter": 0.19, "slope_cm-1_per_GPa": 0.9, "kinetic_energy_and_motion": "O 83%, V 16%; bends VO₄ groups"}, {"frequency_cm-1": 334, "symmetry": "Au", "allowed_in": "infrared", "gruneisen_parameter": 0.15, "slope_cm-1_per_GPa": 0.8, "kinetic_energy_and_motion": "O 71%, V 28%; bends VO₄ groups"}, {"frequency_cm-1": 338, "symmetry": "Bg", "allowed_in": "Raman", "gruneisen_parameter": -0.03, "slope_cm-1_per_GPa": -0.1, "kinetic_energy_and_motion": "O 77%, V 21%; bends VO₄ groups"}, {"frequency_cm-1": 344, "symmetry": "Ag", "allowed_in": "Raman", "gruneisen_parameter": 0.02, "slope_cm-1_per_GPa": 0.1, "kinetic_energy_and_motion": "O 80%, V 19%; bends VO₄ groups"}, {"frequency_cm-1": 360, "symmetry": "Ag", "allowed_in": "Raman", "gruneisen_parameter": 0.51, "slope_cm-1_per_GPa": 2.7, "kinetic_energy_and_motion": "O 76%, V 22%; bends VO₄ groups"}, {"frequency_cm-1": 360, "symmetry": "Bu", "allowed_in": "infrared", "gruneisen_parameter": 0.42, "slope_cm-1_per_GPa": 2.2, "kinetic_energy_and_motion": "O 79%, V 20%; bends VO₄ groups"}, {"frequency_cm-1": 370, "symmetry": "Bg", "allowed_in": "Raman", "gruneisen_parameter": 0.6, "slope_cm-1_per_GPa": 3.3, "kinetic_energy_and_motion": "O 82%, V 16%; bends VO₄ groups"}, {"frequency_cm-1": 595, "symmetry": "Ag", "allowed_in": "Raman", "gruneisen_parameter": 0.85, "slope_cm-1_per_GPa": 7.5, "kinetic_energy_and_motion": "O 74%, V 26%; stretches V–O antisymmetrically"}, {"frequency_cm-1": 620, "symmetry": "Bu", "allowed_in": "infrared", "gruneisen_parameter": 0.89, "slope_cm-1_per_GPa": 8.2, "kinetic_energy_and_motion": "O 77%, V 23%; stretches V–O antisymmetrically"}, {"frequency_cm-1": 626, "symmetry": "Bg", "allowed_in": "Raman", "gruneisen_parameter": 0.76, "slope_cm-1_per_GPa": 7.0, "kinetic_energy_and_motion": "O 74%, V 26%; stretches V–O antisymmetrically"}, {"frequency_cm-1": 648, "symmetry": "Au", "allowed_in": "infrared", "gruneisen_parameter": 0.93, "slope_cm-1_per_GPa": 8.9, "kinetic_energy_and_motion": "O 70%, V 30%; stretches V–O antisymmetrically"}, {"frequency_cm-1": 653, "symmetry": "Bu", "allowed_in": "infrared", "gruneisen_parameter": 0.91, "slope_cm-1_per_GPa": 8.8, "kinetic_energy_and_motion": "O 68%, V 32%; stretches V–O antisymmetrically"}, {"frequency_cm-1": 658, "symmetry": "Bg", "allowed_in": "Raman", "gruneisen_parameter": 0.85, "slope_cm-1_per_GPa": 8.3, "kinetic_energy_and_motion": "O 68%, V 32%; stretches V–O antisymmetrically"}, {"frequency_cm-1": 660, "symmetry": "Ag", "allowed_in": "Raman", "gruneisen_parameter": 0.94, "slope_cm-1_per_GPa": 9.2, "kinetic_energy_and_motion": "O 69%, V 31%; stretches V–O antisymmetrically"}, {"frequency_cm-1": 668, "symmetry": "Au", "allowed_in": "infrared", "gruneisen_parameter": 0.71, "slope_cm-1_per_GPa": 7.0, "kinetic_energy_and_motion": "O 75%, V 25%; stretches V–O antisymmetrically"}, {"frequency_cm-1": 689, "symmetry": "Ag", "allowed_in": "Raman", "gruneisen_parameter": 0.55, "slope_cm-1_per_GPa": 5.7, "kinetic_energy_and_motion": "O 67%, V 32%; stretches V–O antisymmetrically"}, {"frequency_cm-1": 696, "symmetry": "Bu", "allowed_in": "infrared", "gruneisen_parameter": 0.67, "slope_cm-1_per_GPa": 6.9, "kinetic_energy_and_motion": "O 72%, V 28%; stretches V–O antisymmetrically"}, {"frequency_cm-1": 703, "symmetry": "Au", "allowed_in": "infrared", "gruneisen_parameter": 0.6, "slope_cm-1_per_GPa": 6.3, "kinetic_energy_and_motion": "O 77%, V 22%; stretches V–O antisymmetrically"}, {"frequency_cm-1": 708, "symmetry": "Bg", "allowed_in": "Raman", "gruneisen_parameter": 0.51, "slope_cm-1_per_GPa": 5.3, "kinetic_energy_and_motion": "O 69%, V 31%; stretches V–O antisymmetrically"}, {"frequency_cm-1": 756, "symmetry": "Bg", "allowed_in": "Raman", "gruneisen_parameter": 0.63, "slope_cm-1_per_GPa": 7.1, "kinetic_energy_and_motion": "O 99%; stretches V–O symmetrically"}, {"frequency_cm-1": 757, "symmetry": "Ag", "allowed_in": "Raman", "gruneisen_parameter": 0.58, "slope_cm-1_per_GPa": 6.6, "kinetic_energy_and_motion": "O 100%; stretches V–O symmetrically"}, {"frequency_cm-1": 759, "symmetry": "Bu", "allowed_in": "infrared", "gruneisen_parameter": 0.49, "slope_cm-1_per_GPa": 5.5, "kinetic_energy_and_motion": "O 98%; stretches V–O symmetrically"}, {"frequency_cm-1": 762, "symmetry": "Au", "allowed_in": "infrared", "gruneisen_parameter": 0.6, "slope_cm-1_per_GPa": 6.8, "kinetic_energy_and_motion": "O 95%; stretches V–O"}], "bulk_modulus_GPa": 67, "percent_change_of_axes_for_1_percent_of_volume": {"a": 0.43, "b": 0.22, "c": 0.27}}, "structure": {"cell": {"a": 6.129, "b": 7.689, "c": 11.644, "beta": 117.86}, "sites": [["Ba", "4e", 0.0265, 0.0043, 0.3029], ["Ba", "4e", 0.3155, 0.6565, 0.5751], ["V", "4e", 0.3401, 0.2193, 0.5816], ["O", "4e", 0.1421, 0.178, 0.1353], ["O", "4e", 0.2468, 0.174, 0.9268], ["O", "4e", 0.2904, 0.5078, 0.0824], ["O", "4e", 0.3358, 0.7406, 0.3314]], "relaxed_in": "r²SCAN+U (U = 1 eV on V)", "starting_structure": "a calculated one from the Materials Project"}, "ground_state": {"method": "r²SCAN+U", "program": "dft", "energy_above_hull_meV_per_atom": 0, "magnetic_order": "ferromagnetic", "kind_of_order_is_decided_in_this_method": false}, "notes_on_the_results": {"notes": ["A separate calculation of its harmonic spectrum, by frozen waves, found no imaginary mode at its own wavevectors.", "The remaining notes are on the crystal's structure and ground state.", "The lowest calculated mixture of competing phases rests on the fitted energy of V, with which that metal's compounds are usually off by 0.1 eV for each of its atoms, and seldom by over 0.3. Alloys and other metal-rich compounds of V are left out in r²SCAN+U, and one of them might lower the mixture.", "The magnetic order is undecided, since the lowest states are too close to rank with confidence.", "The gap depends on the order: in r²SCAN+U and on the same k-points, another state, with opposed spins and no net moment, has a gap that is 0.11 eV wider."]}, "run_times": {"this_property": ["r²SCAN+U relaxation in a fixed cell, 9 runs (28 atoms, 90 k-points, spin-polarised): from 68 s (2 steps) to 2.3 min (6 steps) on 16 vCPUs (AMD EPYC), summing to 14 min.", "r²SCAN+U finite-difference Γ-point phonons with their ground state, 4 runs (28 atoms, spin-polarised): from 53 min (48 k-points) to 3.3 h (200 k-points) on 16 vCPUs (AMD EPYC), summing to 10 h.", "Together these used 168 vCPU-hours."]}}